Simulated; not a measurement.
{"formula": "Ba5Se4S", "space_group": "Immm", "property": "point defect", "of": {"defect": "Se on S's site"}, "method": {"name": "HSE06 supercell at one k-point, with the atoms held where r²SCAN+rVV10 left them after a search in PBEsol, and corrected for its size", "program": "VASP 6.6.1, with our DFT code for the band gap and the permittivities, and pydefect 0.10.1 for the correction"}, "notes": ["Charges from +2 to −2 were calculated, in a supercell of 50 atoms whose images lie 11.4 Å apart. There, at one mean-value k-point, away from Γ, VASP relaxed 17 defect structures with PBEsol, and then, with r²SCAN+rVV10, the best at each charge that the defect held. A relaxation stops, often at its first step in the second functional, once it is predicted to gain under 4 meV more in the first or 8 meV in the second, and that gain is counted. One that runs out of steps may have up to 50 meV left. The size correction (after Kumagai and Oba) uses a static permittivity of 12.1 to 12.5 by axis.", "VASP then ran HSE06 on one of the defect's structures and on the perfect cell, with the atoms held. Those are the states that were stable in r²SCAN or might become so, and the hybrid hasn't tested any other charge. The valence-band top is the perfect cell's highest level, moved by r²SCAN's step from its k-point to the true top, and the gap of 2.8 eV is HSE06's by our DFT code.", "An electron that might trap itself beside it wasn't sought. Only the nearest neighbours are listed, so longer bonds may be left out.", "The remaining notes are on the crystal's structure and ground state.", "The gap in r²SCAN+rVV10 is typically 20 to 30% too narrow, by our tests."], "caution": "Some of these results are doubtful; see the notes after them.", "values": {"host_band_gap_eV": 2.84, "stable_charges": [0], "transition_levels": []}, "structure": {"cell": {"a": 4.64, "b": 6.57, "c": 23.216}, "sites": [["Ba", "2a", 0, 0, 0], ["Ba", "4i", 0, 0, 0.2007], ["Ba", "4i", 0, 0, 0.4036], ["Se", "4j", 0.5, 0, 0.0996], ["Se", "4j", 0.5, 0, 0.3016], ["S", "2d", 0.5, 0, 0.5]], "relaxed_in": "r²SCAN+rVV10", "starting_structure": "a calculated one from the Alexandria database"}, "ground_state": {"method": "r²SCAN+rVV10", "program": "our DFT code", "energy_above_hull_meV_per_atom": 4, "magnetic_order": "none"}, "notes_on_the_results": {"notes": ["The defect is neutral at every Fermi level, with no level found in the gap. No positive state was found to be stable in the gap. No negative state was found to be stable in the gap.", "Counting from the valence-band top, the study from r²SCAN+rVV10's energies, in the same gap, has no level in the gap.", "At a charge of 0, it has 6 Ba at 3.28 to 3.34 Å, where S had 6 Ba at 3.22 to 3.28 Å.", "HSE06 often makes so wide a gap too narrow, by a few tenths of an eV or, in the widest, by over 2 eV, so levels may lie further from one edge or both than is given, and one just inside the true gap may be missed."], "on_the_method": {"known_error": "This sort of defect wasn't checked systematically, but donors' levels deeper than 0.1 eV were 0.3 eV from measured ones on average, and anion vacancies' 0.5 eV."}}, "run_times": {"this_property": ["Our DFT code, r²SCAN single point, 2 runs (10 atoms): 9 s (25 k-points) and 16 s (120 k-points) on 4 vCPUs (AMD EPYC).", "Our DFT code, r²SCAN single point with band energies, 2 runs (10 atoms, 25 k-points): 10 s (bands at 13 k-points) and 20 s (bands at 59 k-points) on 4 vCPUs (AMD EPYC).", "Our DFT code, HSE06 single point with band energies (10 atoms, 25 k-points, bands at 4 k-points): 1.9 min on 16 vCPUs (Intel Xeon).", "Our DFT code, r²SCAN single point with band energies (10 atoms, 64 k-points, bands at 4 k-points): 31 s on 4 vCPUs (Intel Xeon).", "Our DFT code, r²SCAN DFPT Γ-point phonons, permittivity and Born charges with their ground state (10 atoms, 40 k-points, further k-points of its own for the field's response): 61 s on 16 vCPUs (Intel Xeon).", "pydefect, finite-size charge corrections, 20 runs: 2 to 4 s each on 4 vCPUs, summing to 50 s.", "Its runs, timed or not, include those on the perfect crystal, and the semilocal search for the defect's structures."]}}